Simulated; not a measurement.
{"formula": "SrBi2Nb2O9", "space_group": "Cmc2_1", "property": "relaxed structure and ground state", "method": {"name": "PBEsol", "program": "VASP 6.6.1", "in_general": "The crystal is relaxed with density functional theory in VASP, a plane-wave PAW code, using PBEsol, a GGA functional, with spin. DFT starts from a learned potential's guess (PET-MAD or PET-OMat) where that lies near the starting structure, and from the starting structure too where the guess goes far. A few collinear magnetic orders are tried wherever a moment survives, and the relaxation keeps the starting symmetry unless such an order lowers it. All this is at 0 K, for perfectly ordered crystals, without zero-point energy, spin–orbit coupling, a Hubbard U or long-range dispersion forces. VASP gives the energies, forces and stresses, and our own optimiser moves the atoms and the cell, with the stress corrected for the finite cutoff.", "caveats": ["Spin–orbit coupling, which is left out, may narrow this gap. In our tests on 266 insulators with bismuth, pooled over methods from PBE and r²SCAN to hybrids and G₀W₀, it took 0.45 eV off the gap in the median, and up to 1.7."]}, "structure": {"cell": {"a": 24.862, "b": 5.544, "c": 5.555}, "sites": [["Sr", "4a", 0, 0.2491, 0], ["Bi", "8b", 0.1996, 0.2194, 0.0675], ["Nb", "8b", 0.0836, 0.2506, 0.4928], ["O", "4a", 0, 0.3002, 0.462], ["O", "8b", 0.0671, 0.0204, 0.7386], ["O", "8b", 0.0855, 0.4708, 0.1934], ["O", "8b", 0.157, 0.1788, 0.4619], ["O", "8b", 0.2487, 0.4858, 0.2841]], "relaxed_in": "PBEsol", "starting_structure": "a calculated one from the Materials Project", "before_relaxation": {"space_group": "Cmc2_1", "cell": {"a": 25.405, "b": 5.648, "c": 5.688}, "sites": [["Sr", "4a", 0, 0.2484, 0], ["Bi", "8b", 0.2003, 0.2138, 0.0822], ["Nb", "8b", 0.0827, 0.2513, 0.4919], ["O", "4a", 0, 0.3065, 0.4506], ["O", "8b", 0.0653, 0.0242, 0.7326], ["O", "8b", 0.0863, 0.471, 0.1856], ["O", "8b", 0.1551, 0.1689, 0.4544], ["O", "8b", 0.2493, 0.4784, 0.291]]}}, "values": {"volume_Å3_per_atom": 13.67, "density_g_per_cm3": 7.25, "formation_energy_eV_per_atom": -2.364, "band_gap_eV": 2.35, "least_direct_gap_eV": 2.35, "magnetic_order": "none"}, "notes_on_the_results": {"notes": ["Relaxed SrBi₂Nb₂O₉: space group Cmc2_1, 28 atoms in the primitive cell, 13.67 Å³ per atom, 7.25 g/cm³", "Neighbours: Sr has 12 O (8 at 2.51 to 2.68 and 4 at 3.00 to 3.14 Å) [distorted SrO₁₂ cuboctahedron]. Bi has 6 O at 2.18 to 2.58 Å. Nb has 6 O at 1.88 to 2.10 Å [NbO₆ octahedron, uneven bonds, angles 81 to 102°]. O1 has 2 Nb at 2.10 Å (162° apart) and 4 Sr (2 at 2.51 to 2.58 and 2 at 3.00 to 3.05 Å). O2 has 2 Nb at 1.91 and 2.10 Å (156° apart) and 2 Sr at 2.55 and 2.60 Å. O3 has 2 Nb at 1.91 and 2.06 Å (162° apart) and 2 Sr at 2.68 and 3.14 Å. O4 has 1 Nb at 1.88 Å and 2 Bi at 2.44 and 2.52 Å. O5 has 4 Bi at 2.18 to 2.58 Å. The shortest Sr–Nb distance is 3.44 Å, Bi–Bi 3.69 Å, Bi–Nb 3.73 Å, Sr–Sr 3.92 Å and Nb–Nb 3.92 Å.", "Formation energy: −2.364 eV per atom, from fcc Sr (space group Fm-3m), rhombohedral Bi (space group R-3m), bcc Nb (space group Im-3m) and O₂ molecules.", "Magnetism: no moments survive from a start with parallel spins.", "Band gap (PBEsol): 2.35 eV, direct, at the zone-boundary point k = (1, 0, 0). The conduction bands are as low at Γ, to within 0.01 eV. Spin–orbit coupling, which is left out, may narrow this gap. In our tests on 266 insulators with bismuth, pooled over methods from PBE and r²SCAN to hybrids and G₀W₀, it took 0.45 eV off the gap in the median, and up to 1.7. Here k is in the reciprocal axes of the conventional cell."]}, "run_times": {"this_calculation": ["The learned potential PET-MAD, first guess at the structure, which DFT may not use (28 atoms): 14 s on 4 vCPUs (AMD EPYC).", "VASP, PBEsol single point, 2 runs (28 atoms): 4.3 min (60 k-points) and 4.9 min (20 k-points, spin-polarised, light settings) on 32 vCPUs (AMD EPYC).", "The learned potential PET-OMat, finite-difference Hessian to precondition DFT's relaxation (28 atoms): 15 s on 4 vCPUs (AMD EPYC).", "VASP, PBEsol relaxation (28 atoms, 20 k-points, 5 steps): 10 min on 32 vCPUs (Intel Xeon).", "VASP, PBEsol single point with band energies (28 atoms, 36 k-points, bands at 53 k-points): 7.3 min on 32 vCPUs (AMD EPYC).", "Together these used 14 vCPU-hours."]}}